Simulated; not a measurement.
{"formula": "AlO(OH)", "space_group": "Pmn2_1", "property": "relaxed structure and ground state", "method": {"name": "PBEsol", "program": "dft", "in_general": "The crystal is relaxed with density functional theory in a plane-wave PAW code, using PBEsol, a GGA functional, with spin. DFT starts from a learned potential's guess (PET-MAD or PET-OMat) where that lies near the starting structure, and from the starting structure too where the guess goes far. A few collinear magnetic orders are tried wherever a moment survives, and the relaxation keeps the starting symmetry unless such an order lowers it. All this is at 0 K, for perfectly ordered crystals, without zero-point energy, spin–orbit coupling, a Hubbard U or long-range dispersion forces."}, "values": {"volume_Å3_per_atom": 7.02, "density_g_per_cm3": 3.55, "formation_energy_eV_per_atom": -2.371, "band_gap_eV": 5.97, "least_direct_gap_eV": 5.97, "magnetic_order": "none"}, "structure": {"cell": {"a": 2.841, "b": 4.198, "c": 4.709}, "sites": [["Al", "2a", 0, 0.2311, 0], ["O", "2a", 0, 0.0057, 0.3461], ["O", "2a", 0, 0.4956, 0.6452], ["H", "2a", 0, 0.2894, 0.5127]], "relaxed_in": "PBEsol", "starting_structure": "a measured one from the Crystallography Open Database", "before_relaxation": {"space_group": "Pmn2_1", "cell": {"a": 2.832, "b": 4.224, "c": 4.712}, "sites": [["Al", "2a", 0, 0.2251, 0], ["O", "2a", 0, 0.0013, 0.344], ["O", "2a", 0, 0.5008, 0.647], ["H", "2a", 0, 0.3002, 0.5166]]}}, "measured": ["Measured at an unlisted temperature: a = 2.832 Å, b = 4.224 Å and c = 4.712 Å (Komatsu et al., Physics and Chemistry of Minerals 38, 727, 2011; COD 1544547). That crystal was made under high pressure. The relaxed volume is 0.4% smaller. In the measured cell, the relaxed fractional coordinates put every atom within 0.05 Å of its measured place."], "notes_on_the_results": {"notes": ["Relaxed AlO(OH): space group Pmn2_1, 8 atoms in the primitive cell, 7.02 Å³ per atom, 3.55 g/cm³", "Neighbours: Al has 6 O (3 at 1.88, 2 at 1.95 and 1 at 2.01 Å) [AlO₆ octahedron, angles 84 to 98°]. O1 has 1 H at 1.43 Å on another atom and 3 Al at 1.88 Å. O2 has 1 H at 1.07 Å and 3 Al (2 at 1.95 and 1 at 2.01 Å). H has 1 O at 1.07 Å, and faces 1 O at 1.43 Å (O–H···O 178°). The shortest Al–Al distance is 2.84 Å.", "Formation energy: −2.371 eV per atom, from fcc Al (space group Fm-3m), O₂ molecules and H₂ molecules.", "Magnetism: no moments survive from a start with parallel spins.", "Band gap (PBEsol): 5.97 eV, direct, at Γ."]}, "run_times": {"this_calculation": ["PBEsol single point, 2 runs (8 atoms): 4 s (144 k-points, spin-polarised) and 11 s (672 k-points) on 4 vCPUs.", "PBEsol relaxation (8 atoms, 144 k-points, 8 steps): 6 s on 4 vCPUs (AMD EPYC).", "PBEsol single point with band energies, 2 runs (8 atoms, 144 k-points): 4 s (bands at 4 k-points) and 8 s (bands at 176 k-points) on 4 vCPUs (Intel Xeon).", "Together these used 2.2 vCPU-minutes."]}}